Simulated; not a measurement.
{"formula": "Pt9Si2Sb", "space_group": "P4/mmm", "property": "optical response and colour of a metal", "method": {"name": "r²SCAN", "program": "dft", "known_error": "In our tests on 21 metals, its reflectance near 633 nm missed the measured one by 4 percentage points in the median, but by 19 to 28 in copper, TiN and AuAl₂, and in an earlier test by 38 in VN."}, "notes": ["The spectrum is that of independent particles, without local fields or spin–orbit coupling. The free electrons' damping isn't calculated, but taken as 0.1 eV. The transitions between bands are smeared by 0.1 eV, and their lifetimes, which would smooth peaks and dips, are left out.", "A reflectance is a flat surface's at normal incidence, and the colour is that of its mirror reflection in daylight. They and ε are means over polarisations. The film is free-standing and has that mean ε, and the sunlight is AM1.5G. The sphere is far smaller than the wavelength, and a value for a range is a mean over photon energy.", "The lowest plasmon is taken as the first energy at which ε₁ rises through zero with an ε₂ under 2, or under 5 if that zero is sharp. The strongest peak of energy loss can lie far higher. Over 8 eV ε₁ often grazes zero, so the plasmon can be many eV wide, and another zero could have counted. Its energy hasn't been tested against measurement."], "structure": {"cell": {"a": 3.953, "c": 11.758}, "sites": [["Pt", "1a", 0, 0, 0], ["Pt", "2e", 0, 0.5, 0.5], ["Pt", "2g", 0, 0, 0.3392], ["Pt", "4i", 0, 0.5, 0.18], ["Si", "2h", 0.5, 0.5, 0.3393], ["Sb", "1c", 0.5, 0.5, 0]], "relaxed_in": "r²SCAN", "starting_structure": "a guess, made by putting other elements into a known structure and scaling its cell"}, "values": {"unscreened_plasma_energy_of_free_electrons_eV": 2.77, "least_unscreened_plasma_energy_over_polarisations_eV": 2.27, "polarisation_of_plasmon_and_onset": "across c", "lowest_plasmon_eV": 21.07, "interband_onset_eV": null, "reflectance_percent": {"450 nm": 60, "550 nm": 62, "633 nm": 57, "650 nm": 55}, "permittivity_at_633_nm": {"ε1": 33, "ε2": 28}, "interband_ε2": {"0.5 eV": 34, "0.75 eV": 23, "1 eV": 19, "1.25 eV": 12, "1.5 eV": 9.9, "2 eV": 31, "3 eV": 24, "5 eV": 9.6}, "colour_CIELAB": {"L*": 82, "a*": -3, "b*": 0, "C*": 3}, "sunlight_absorbed_by_an_opaque_piece_percent": 47, "daylight_through_a_10_nm_film_percent": 9, "width_of_hyperbolic_range_eV": 0.0, "absorption_of_a_small_sphere_in_water_um2_per_um3": {"400 to 700 nm": 7.2, "700 to 1350 nm": 2.9}, "mean_interband_ε2_from_800_to_2500_nm": 18}, "ground_state": {"method": "r²SCAN", "program": "dft", "energy_above_hull_meV_per_atom": 262, "magnetic_order": "none"}, "notes_on_the_results": {"notes": ["The free electrons' plasma energy is 2.77 eV (3.0 across c and 2.3 along c). The plasmon is given for light polarised across c, where the crystal conducts best. That polarisation's ε₁ first rises through zero at 0.60 eV, but with an ε₂ of 32 that is too damped to count as a plasmon. The lowest zero that is sharp, or has little loss, is the plasmon at 21.07 eV.", "Up to 8 eV, the mean ε₂ of the transitions between bands has local peaks of 44 at 2.3 eV and 9.8 at 6.6 eV. For light polarised across c, the ε₂ of the transitions between bands is already over 1 at 0.3 eV, the lowest energy that is looked at, so no onset is given. A clear window, in which it stays under 1 just above the plasmon, is looked for only where the plasmon lies under 5 eV.", "Between 0.5 and 5 eV, a small sphere of it in water absorbs with its most prominent peak at 1.16 eV, where its cross-section for each volume is 4.0 μm² per μm³ and ε is 12 + 16i. By 5 eV that cross-section has risen further, to 49. The sphere's plasmon needs ε₁ near −3.5 and a small ε₂.", "From 4.82 eV to 5.28 eV, ε₁ is negative for one polarisation and positive for another, and that is the widest of several such stretches. But to count as hyperbolic it has to be larger in size than ε₂ in both, and no such range is 0.05 eV wide. Within that stretch it comes nearest at 4.96 eV, where ε is 0.29 + 9.3i across c and −0.45 + 10i along c."]}, "run_times": {"this_property": ["r²SCAN single point with independent-particle optics (12 atoms, 324 k-points, 162-point k-mesh for the optics, 197 bands, k·p interpolation between the k-points): 2.3 min on 4 vCPUs (AMD EPYC)."]}}